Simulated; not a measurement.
{"formula": "Ca2Cu3Si", "space_group": "P6_3/mmc", "property": "plasma frequency and Fermi velocity", "method": {"name": "r²SCAN", "program": "The DFT code and BoltzTraP2 26.3.1", "known_error": "In our tests on 28 metals, its plasma frequencies missed the measured ones by 13% in the median and were mostly too high, most of all in the magnets Fe and FeSn, at 1.7 and 2.6 times the measured."}, "notes": ["BoltzTraP2 interpolated the bands from 1368 irreducible k-points. The sums over the Fermi surface are at 300 K, without spin–orbit coupling. The plasma frequency is Drude's, unscreened. All electrons are taken to have one mean free path λ, which isn't calculated. Correlations that make electrons heavier are left out."], "structure": {"cell": {"a": 5.329, "c": 8.29}, "sites": [["Ca", "4f", "1/3", "2/3", 0.0546], ["Cu", "6h", 0.8379, 0.6758, 0.25], ["Si", "2a", 0, 0, 0]], "relaxed_in": "r²SCAN", "starting_structure": "a calculated one from the Alexandria database"}, "values": {"plasma_frequency_eV": 3.67, "rms_fermi_velocity_1e5_m_per_s": 4.59, "resistivity_times_mean_free_path_1e-16_ohm_m2": 18.4, "lowest_plasma_frequency_eV": 3.63, "highest_plasma_frequency_eV": 3.77, "resistivity_times_mean_free_path_along_best_axis_1e-16_ohm_m2": 15.6, "resistivity_times_mean_free_path_along_worst_axis_1e-16_ohm_m2": 20.1}, "ground_state": {"method": "r²SCAN", "program": "dft", "energy_above_hull_meV_per_atom": 41, "magnetic_order": "none"}, "notes_on_the_results": {"notes": ["The plasma frequency is 3.63 eV in the ab plane and 3.77 along c, with a root mean square of 3.67. On their own k-mesh, these sums have 0.42 states per eV and atom at the Fermi level.", "The resistivity times λ is 20.1 × 10⁻¹⁶ Ω m² in the ab plane and 15.6 along c, with a harmonic mean of 18.4."]}, "run_times": {"this_property": ["r²SCAN single point with band energies (12 atoms, 320 k-points, bands at 48 k-points): 38 s on 4 vCPUs (Intel Xeon).", "r²SCAN single point with band energies, 9 runs (12 atoms, 320 k-points): from 7 s (bands at 198 k-points) to 28 s (bands at 320 k-points) on 16 vCPUs (AMD EPYC), summing to 3.0 min.", "BoltzTraP2, band interpolation and Boltzmann transport, 5 runs (12 atoms, 5 bands): from 4 s (100 irreducible k-points) to 18 s (1,368 irreducible k-points) on 4 vCPUs, summing to 40 s.", "Together these used 53 vCPU-minutes."]}}